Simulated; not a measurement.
{"material": "amorphous Ta₀.₈Sc₀.₂O₁.₆₇N₀.₄₂ on Si", "family": "amorphous insulators on silicon, germanium and other cubic channels", "design": {"channel": "Si", "host": "Ta", "guest": "Sc", "share": 0.2, "nitrogen": 0.2}, "what": "one cell of amorphous Ta₀.₈Sc₀.₂O₁.₆₇N₀.₄₂", "formula": "Sc6Ta25N13O52", "method": "Quenched from the melt with the learned potential PET-MAD, which also gave the vibrations, and relaxed with its cell in r²SCAN (our DFT code). The gap with vibrations is from one snapshot, so its difference from the gap at rest is noisy. A gap is at Γ. It passes over one filled level for every 20 anions, and up to as many empty ones that are spread over fewer than ten atoms. The optical permittivity is from r²SCAN in VASP.", "check_against_measurements": {"summary": "This method failed its check, against internal photoemission from one group on 12 channels and photoemission from seven groups on silicon. Between channels, a change in the insulator's conduction edge over the channel's valence edge was 0.68 eV off (root mean square), where 0.5 was allowed and predicting no change gives 0.70. A change of insulator was 0.69 eV off for electrons, against 0.64, and 0.87 for holes, against 0.92. Without silica, both were about twice as far off as predicting no change. Against internal photoemission, the conduction edges of insulators other than silica lay 0.5 eV too low on silicon, on average, and 0.5 eV too high on germanium. Barriers for holes were 0.7 eV too high on average, and Al₂O₃'s and HfO₂'s on silicon 0.9 to 2.3 eV too high. Nine of the alloy channels weren't compared, SiGe among them. The channel's gap, which the barrier for electrons subtracts, is unchecked, as are the density, the permittivity and the bonds.", "properties": {}}, "caveats": ["By our own rule, a cell is partly crystallised if its cations' strongest Bragg peak is over half a perfect crystal's. Glassy ones have 0.15 to 0.4 of it, and some lie between.", "The hybrid's gaps of these glasses can miss those of real films by about 2 eV either way. Silica's is 9.9 eV against a measured 8.9 (Afanas'ev and Stesmans, 2000)."], "quench_ps": 14.1, "partly_crystallised": false, "density_g_cm3": 7.34, "optical_permittivity_zz": 5.104, "gap_ev": {"r2scan": 3.256, "hse06": 4.098, "dielectric_dependent_pbe0": 4.423, "dielectric_dependent_pbe0_with_vibrations": 4.218}, "cations": {"Sc": {"anions_around": 6.167, "median_bond_angstrom": 2.148}, "Ta": {"anions_around": 5.6, "median_bond_angstrom": 1.985}}, "largest_force_left_ev_angstrom": 0.058, "structure_from_learned_potential": {"lattice_angstrom": [[10.969, 0.0, 0.0], [0.0, 10.969, 0.0], [0.0, 0.0, 10.969]], "sites_fractional": [["O", 0.8976, 0.7652, 0.7901], ["Ta", 0.9515, 0.3971, 0.5775], ["O", 0.0171, 0.1951, 0.2237], ["O", 0.6579, 0.8672, 0.8435], ["Ta", 0.8633, 0.1873, 0.9668], ["Ta", 0.2818, 0.9844, 0.969], ["N", 0.9802, 0.7661, 0.1032], ["N", 0.8685, 0.2569, 0.6319], ["O", 0.4523, 0.5745, 0.1697], ["O", 0.4008, 0.3614, 0.7928], ["Ta", 0.8357, 0.6473, 0.1161], ["O", 0.4784, 0.2544, 0.9833], ["Ta", 0.7446, 0.7956, 0.7095], ["O", 0.6155, 0.049, 0.094], ["O", 0.8749, 0.5197, 0.2383], ["Ta", 0.9751, 0.3706, 0.2249], ["Ta", 0.0439, 0.5149, 0.8718], ["N", 0.3695, 0.6825, 0.8789], ["Ta", 0.3074, 0.3292, 0.9373], ["N", 0.5459, 0.1606, 0.6954], ["O", 0.2259, 0.0555, 0.3616], ["Sc", 0.797, 0.9484, 0.4818], ["O", 0.3665, 0.0688, 0.1718], ["O", 0.4495, 0.3465, 0.2098], ["O", 0.9299, 0.5623, 0.9925], ["O", 0.1506, 0.0608, 0.0523], ["N", 0.0583, 0.688, 0.3319], ["N", 0.8748, 0.7582, 0.5452], ["O", 0.3237, 0.674, 0.5831], ["N", 0.8178, 0.5053, 0.5076], ["Sc", 0.2862, 0.4472, 0.2018], ["N", 0.0531, 0.5765, 0.5374], ["N", 0.1295, 0.8069, 0.606], ["O", 0.05, 0.9455, 0.2342], ["O", 0.1029, 0.4414, 0.1584], ["O", 0.4797, 0.855, 0.3486], ["O", 0.2482, 0.2636, 0.0863], ["O", 0.1316, 0.6506, 0.8053], ["Ta", 0.5997, 0.9038, 0.0016], ["Ta", 0.1786, 0.1445, 0.2067], ["Ta", 0.1915, 0.6607, 0.4609], ["Sc", 0.2248, 0.3532, 0.4674], ["O", 0.3729, 0.2711, 0.5251], ["O", 0.2787, 0.1523, 0.8499], ["O", 0.9836, 0.992, 0.4816], ["Ta", 0.657, 0.5017, 0.5789], ["O", 0.5045, 0.7879, 0.0739], ["Ta", 0.0032, 0.6995, 0.6652], ["Ta", 0.4053, 0.0036, 0.3429], ["O", 0.2251, 0.6393, 0.1534], ["O", 0.6535, 0.8508, 0.5658], ["O", 0.2625, 0.5187, 0.3871], ["O", 0.694, 0.6374, 0.7033], ["O", 0.1171, 0.323, 0.6142], ["O", 0.8215, 0.7341, 0.2819], ["Ta", 0.754, 0.1396, 0.6839], ["Sc", 0.4883, 0.7797, 0.521], ["O", 0.2705, 0.8415, 0.0791], ["N", 0.9508, 0.4981, 0.7369], ["O", 0.9833, 0.1646, 0.8541], ["Sc", 0.1257, 0.1962, 0.7464], ["O", 0.6422, 0.5018, 0.3325], ["O", 0.5477, 0.6108, 0.5184], ["O", 0.1419, 0.3665, 0.868], ["O", 0.7967, 0.9751, 0.3031], ["O", 0.4183, 0.0284, 0.5173], ["Ta", 0.1216, 0.7809, 0.1977], ["O", 0.3208, 0.4834, 0.0092], ["O", 0.6647, 0.2975, 0.1562], ["O", 0.8946, 0.3222, 0.0652], ["O", 0.2312, 0.2861, 0.3033], ["O", 0.6072, 0.3449, 0.5116], ["O", 0.4205, 0.8581, 0.6817], ["Ta", 0.2888, 0.7584, 0.7487], ["N", 0.7218, 0.1992, 0.8648], ["Ta", 0.1411, 0.9559, 0.5007], ["N", 0.5281, 0.1337, 0.333], ["Ta", 0.5308, 0.1912, 0.1624], ["O", 0.6361, 0.4125, 0.737], ["O", 0.4548, 0.9842, 0.9262], ["O", 0.8205, 0.984, 0.6842], ["O", 0.1965, 0.0634, 0.6259], ["Ta", 0.5585, 0.2848, 0.8171], ["Ta", 0.5909, 0.4654, 0.1881], ["Ta", 0.5249, 0.1976, 0.5076], ["Ta", 0.9012, 0.6418, 0.4128], ["O", 0.7506, 0.8194, 0.0749], ["Sc", 0.3747, 0.0327, 0.7097], ["O", 0.6867, 0.5661, 0.0761], ["O", 0.8665, 0.0406, 0.0552], ["O", 0.2334, 0.8308, 0.3893], ["O", 0.004, 0.3708, 0.399], ["Ta", 0.3662, 0.6771, 0.0504], ["O", 0.6932, 0.1036, 0.5202], ["Ta", 0.8831, 0.9167, 0.1736], ["N", 0.2334, 0.9098, 0.8258]]}, "structure_after_r2scan": {"lattice_angstrom": [[11.206, 0.128, 0.013], [0.128, 10.802, -0.018], [0.013, -0.018, 10.855]], "sites_fractional": [["O", 0.8921, 0.7623, 0.7891], ["Ta", 0.9436, 0.3999, 0.5722], ["O", 0.0211, 0.1944, 0.218], ["O", 0.6583, 0.8696, 0.8354], ["Ta", 0.8596, 0.1905, 0.9626], ["Ta", 0.2878, 0.9846, 0.9664], ["N", 0.9776, 0.7582, 0.0998], ["N", 0.8564, 0.2649, 0.6256], ["O", 0.4518, 0.5845, 0.1847], ["O", 0.3985, 0.3651, 0.7914], ["Ta", 0.8303, 0.6491, 0.118], ["O", 0.48, 0.2595, 0.9831], ["Ta", 0.7469, 0.7977, 0.6988], ["O", 0.6131, 0.0524, 0.0858], ["O", 0.88, 0.5307, 0.2481], ["Ta", 0.9697, 0.3689, 0.2232], ["Ta", 0.0417, 0.5136, 0.881], ["N", 0.371, 0.6732, 0.8859], ["Ta", 0.3107, 0.3293, 0.938], ["N", 0.55, 0.1614, 0.6944], ["O", 0.2278, 0.027, 0.3494], ["Sc", 0.8111, 0.9555, 0.477], ["O", 0.3707, 0.0687, 0.1644], ["O", 0.4475, 0.3531, 0.2159], ["O", 0.9143, 0.5568, 0.993], ["O", 0.1555, 0.0653, 0.0428], ["N", 0.0742, 0.7269, 0.349], ["N", 0.8782, 0.7647, 0.5484], ["O", 0.2824, 0.6151, 0.6239], ["N", 0.8174, 0.5164, 0.505], ["Sc", 0.2778, 0.4379, 0.2041], ["N", 0.0457, 0.5775, 0.5269], ["N", 0.1291, 0.8007, 0.6181], ["O", 0.0491, 0.9516, 0.2126], ["O", 0.096, 0.4375, 0.1552], ["O", 0.4946, 0.8575, 0.3244], ["O", 0.2515, 0.2644, 0.0908], ["O", 0.1206, 0.6567, 0.8275], ["Ta", 0.5995, 0.9031, 0.9951], ["Ta", 0.1779, 0.1371, 0.2047], ["Ta", 0.2016, 0.6554, 0.4716], ["Sc", 0.2262, 0.3459, 0.4776], ["O", 0.371, 0.2593, 0.53], ["O", 0.2844, 0.1522, 0.849], ["O", 0.9991, 0.988, 0.48], ["Ta", 0.6476, 0.5097, 0.5565], ["O", 0.5027, 0.7901, 0.066], ["Ta", 0.003, 0.6929, 0.6715], ["Ta", 0.4091, 0.0007, 0.3331], ["O", 0.2212, 0.6342, 0.1529], ["O", 0.6597, 0.8592, 0.5531], ["O", 0.2594, 0.5108, 0.3867], ["O", 0.6954, 0.6403, 0.6858], ["O", 0.1091, 0.317, 0.6145], ["O", 0.8325, 0.7533, 0.2818], ["Ta", 0.75, 0.1436, 0.6806], ["Sc", 0.4942, 0.8025, 0.5083], ["O", 0.27, 0.8423, 0.086], ["N", 0.9595, 0.5009, 0.738], ["O", 0.9807, 0.1764, 0.8508], ["Sc", 0.1285, 0.1939, 0.7496], ["O", 0.6377, 0.5144, 0.3551], ["O", 0.5251, 0.623, 0.526], ["O", 0.1469, 0.3673, 0.8717], ["O", 0.8094, 0.997, 0.2986], ["O", 0.4313, 0.0142, 0.514], ["Ta", 0.1171, 0.78, 0.1866], ["O", 0.3272, 0.4812, 0.0182], ["O", 0.6593, 0.3038, 0.1681], ["O", 0.8819, 0.3225, 0.0711], ["O", 0.228, 0.2732, 0.3117], ["O", 0.5982, 0.3441, 0.5009], ["O", 0.4089, 0.8369, 0.675], ["Ta", 0.2858, 0.7425, 0.7555], ["N", 0.7213, 0.2107, 0.8611], ["Ta", 0.1522, 0.9437, 0.5079], ["N", 0.5242, 0.1341, 0.3286], ["Ta", 0.5305, 0.1965, 0.1591], ["O", 0.6257, 0.4186, 0.7189], ["O", 0.4568, 0.9847, 0.9106], ["O", 0.8233, 0.988, 0.68], ["O", 0.2054, 0.0583, 0.6255], ["Ta", 0.5575, 0.2943, 0.8105], ["Ta", 0.5853, 0.4725, 0.2075], ["Ta", 0.5256, 0.1936, 0.5046], ["Ta", 0.9121, 0.6507, 0.4149], ["O", 0.7483, 0.8185, 0.073], ["Sc", 0.3822, 0.021, 0.7126], ["O", 0.6821, 0.5638, 0.0948], ["O", 0.8617, 0.0358, 0.0402], ["O", 0.2854, 0.8116, 0.4397], ["O", 0.9951, 0.3627, 0.3973], ["Ta", 0.3654, 0.677, 0.0582], ["O", 0.6945, 0.107, 0.5145], ["Ta", 0.8833, 0.9193, 0.1694], ["N", 0.2353, 0.9073, 0.8276]]}, "run_times": ["r²SCAN and HSE06 on the channel's crystal in our DFT code (8 atoms): 26 s on 16 vCPUs (Intel Xeon).", "melt, quench and vibrations of the glass with PET-MAD, 6 runs (96 atoms): 1,120 to 2,317 s each on 4 vCPUs (AMD EPYC, Intel Xeon).", "r²SCAN relaxation of the glass in our DFT code, 6 runs (96 atoms): 196 to 384 s each on 16 vCPUs (AMD EPYC, Intel Xeon).", "levels of the glass in our DFT code, once with HSE06 and twice with dielectric-dependent PBE0, 6 runs (96 atoms): 262 to 320 s each on 16 vCPUs (AMD EPYC, Intel Xeon).", "melt and quench of the insulator on the channel with PET-MAD, 10 runs (214 atoms): 662 to 1,153 s each on 16 vCPUs (AMD EPYC, Intel Xeon).", "r²SCAN relaxation of the stack in our DFT code, 10 runs (214 atoms): 136 to 565 s each on 16 vCPUs (AMD EPYC, Intel Xeon)."]}